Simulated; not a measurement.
{"formula": "NiTe4O12", "space_group": "P1", "property": "surface energy and band edges", "of": {"face": "(0 0 1)", "terminations": ["half a plane of O, with 2 O at 1.20 Å and 2 Te at 1.75 Å beneath it as cut", "half a plane of O, with O at 1.38 Å beneath it as cut"]}, "method": {"name": "r²SCAN+U (U = 2.4 eV on Ni) on a slab", "program": "dft"}, "notes": ["The cut leaves half of one plane on each side, and a face that ends in a whole plane can have very different values.", "The cut breaks 7.2 Te–O (1.95 to 1.96 Å) bonds per nm², for the two new faces together.", "The slab's two sides differ, so its energy and stress are their means, and any pair of numbers is in the order of the terminations.", "With a U, the d or f electrons at a face may have several states, and no other was sought.", "The slab is bare and stoichiometric. A learned potential (PET-OMat) chose its cut.", "The values leave out spin–orbit coupling.", "The remaining notes are on the crystal's structure and ground state.", "In our tests on oxides of divalent Mn or Ni, the gap in r²SCAN with a U was mostly too narrow, by up to 1.8 eV.", "r²SCAN+U can choose the wrong magnetic order, or give one to a crystal that really has none."], "caution": "Some of these results are doubtful; see the notes after them.", "values": {"mean_surface_energy_J_per_m2": null, "ionisation_energy_eV": null, "electron_affinity_eV": null}, "structure": {"cell": {"a": 5.043, "b": 5.523, "c": 7.533, "alpha": 84.01, "beta": 89.8, "gamma": 89.4}, "sites": [["Ni", "1a", -0.0008, 0.0019, 0.0007], ["Te", "1a", 0.0099, 0.3954, 0.6948], ["Te", "1a", 0.0235, 0.4051, 0.2242], ["Te", "1a", 0.4992, 0.8822, 0.6976], ["Te", "1a", 0.5105, 0.8741, 0.2154], ["O", "1a", 0.1258, 0.3436, 0.9294], ["O", "1a", 0.1802, 0.0167, 0.2432], ["O", "1a", 0.2054, 0.6895, 0.6274], ["O", "1a", 0.3004, 0.1798, 0.6201], ["O", "1a", 0.3651, 0.5568, 0.2704], ["O", "1a", 0.3626, 0.8589, 0.942], ["O", "1a", 0.6372, 0.8965, 0.4552], ["O", "1a", 0.686, 0.1556, 0.1241], ["O", "1a", 0.7066, 0.5879, 0.767], ["O", "1a", 0.806, 0.0743, 0.7616], ["O", "1a", 0.8228, 0.7072, 0.1313], ["O", "1a", 0.8693, 0.41, 0.4631]], "relaxed_in": "r²SCAN+U (U = 2.4 eV on Ni)", "starting_structure": "a calculated one from the Alexandria database", "slab": {"atoms": 51, "thickness_A": 22.5, "surface_cell": {"a": 5.04, "b": 5.52, "gamma": 89.4}}}, "ground_state": {"method": "r²SCAN+U", "program": "dft", "energy_above_hull_meV_per_atom": 108, "magnetic_order": "ferromagnetic", "kind_of_order_is_decided_in_this_method": false}, "notes_on_the_results": {"notes": ["As cut, the slab seems to have an electric field inside, from a polar cut or from charge that passes between its sides, and it wasn't relaxed. Another termination of this face needn't have one. Such a field tilts a slab's levels, and makes its energy depend on its thickness. So its figures are unreliable, and none is given as a value.", "The remaining notes are on the crystal's structure and ground state.", "The magnetic order is undecided, since the lowest states are too close to rank with confidence."], "on_the_method": {"known_error": "None applies, since it gives no value."}}, "run_times": {"this_property": ["The learned potential PET-OMat, first guess at the structure, which DFT may not use (17 atoms): 10 s on 4 vCPUs (Intel Xeon).", "The learned potential PET-OMat, screening and relaxations of candidate slabs, 7 runs: from 71 s (at most 96 atoms, 1 face) to 5.3 min (at most 96 atoms, 13 faces) on 16 vCPUs, summing to 17 min.", "r²SCAN+U single point, 39 runs (spin-polarised): from 15 s (17 atoms, 144 k-points) to 57 min (102 atoms, 56 k-points, cell with vacuum) on 16 vCPUs, summing to 7.2 h.", "r²SCAN+U relaxation in a fixed cell, 6 runs (spin-polarised, cell with vacuum): from 2.6 min (51 atoms, 15 k-points, 7 steps) to 22 min (102 atoms, 25 k-points, 5 steps) on 16 vCPUs, summing to 66 min.", "r²SCAN+U single point with band energies, 3 runs (spin-polarised): from 44 s (17 atoms, 96 k-points, bands at 1 k-point) to 20 min (85 atoms, 77 k-points, bands at 29 k-points, cell with vacuum) on 16 vCPUs, summing to 30 min.", "r²SCAN+U single point with band energies (17 atoms, 32 k-points, bands at 1 k-point, spin-polarised): 49 s on 4 vCPUs (Intel Xeon).", "HSE06 single point (17 atoms, 32 k-points, spin-polarised): 51 s on 16 vCPUs (AMD EPYC).", "HSE06 single point, 2 runs (spin-polarised, cell with vacuum): 6.3 min (68 atoms, 9 k-points) and 17 min (51 atoms, 12 k-points) on 16 vCPUs.", "Together these used 153 vCPU-hours.", "These runs were for 10 cuts of its faces together."]}}